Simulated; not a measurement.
{"film": "CoSi2", "face": "CoSi₂(110)", "precursor": "Co(Me-amd)2", "co_reactants": ["Si2H6"], "abbreviations": {"HMe-amd": "N,N'-dimethylacetamidine, C4H10N2", "Me-amd": "N,N'-dimethylacetamidinate, C4H9N2"}, "about": "A calculated cycle of thermal atomic layer deposition (ALD), in growth on one face of the film itself, so it says nothing of nucleation on another material. Its values are calculated, and use a measurement only where they say so. The precursor and the process may never have been tried, and volatility wasn't calculated. * marks an adsorbed species, (g) a gas and (s) a solid. Formulas show which atoms are joined, and no multiple bonds.", "caveat": "In rev-vdW-DF2's tests of this slab with Cl, CO and an adatom, a finer k-mesh than the energies' moved an energy of adsorption by up to 0.03 eV (1.8%), a wider cell (where the site was the same) by 0.02 eV (1.3%), and more held layers by 0.03 eV (1.8%), where the percentages are of those energies' mean size.", "series": ["Thermal ALD on CoSi₂(110) with Si2H6, in which the metal's precursor changes", "Thermal ALD on CoSi₂(110) from Co(Me-amd)2, in which the co-reactant changes", "Thermal ALD from Co(Me-amd)2 and Si2H6, in which the film or its face changes"], "conditions": "Co(Me-amd)2 at 10 Pa for 2 s, then Si2H6 at 100 Pa for 10 s, each followed by 5 s in vacuum.", "method": {"slab": "The slab was cut from the crystal at rev-vdW-DF2's lattice (a = 5.349 Å), and is 7.6 Å thick, with its lowest 60% of atoms held and Co and Si outermost. In rev-vdW-DF2 its surface energy is 16% above that of the lowest face that was tried, (111), at chemical potentials midway between those of the film's equilibria with its two neighbouring solids.", "dft": "Plane-wave PAW DFT in our DFT code. Each adsorbed fragment and each step was calculated alone on a slab about 11 to 14 Å wide. Learned potentials proposed poses and paths, and rev-vdW-DF2 gave the structures and the adsorbates' harmonic vibrations. r²SCAN+rVV10, optB88-vdW and RPBE are single points on those. optB88-vdW is close kin to rev-vdW-DF2, so their agreement shows little. RPBE has no dispersion, and can leave a molecule unbound on those structures, which acts as a false barrier to its landing, so its kinetics means little for bulky precursors.", "network": "The steps were listed by rule: the loss of each ligand, the scissions of small fragments, chosen transfers of H and of ligands, and the ways to volatile products. A step outside that list may be faster. A metal complex or silane that any of our cycles doses is taken only in the pose in which it lands, even where a step makes it on the face. Some have a form that is lower by 0.2 to about 2 eV, so such a step can be far too slow. A larger ligand breaks down only by the one or two routes that a rough search with the learned potential PET-MAD found easiest, and takes H in one order. That choice matters: for one Ru precursor, adding other cycles' carbon fragments cut the growth 7 to 600 times, and the precursor's own deposition thousands of times.", "rates": "Harmonic transition-state theory, on the adsorbates' own modes less a saddle's lowest, with those under 50 cm⁻¹ raised to that, and ideal gases with their full entropy. There's no tunnelling, and equivalent paths count once. Diffusion and a molecule's landing in its adsorbed state are assumed to have no barrier. An atom joins or leaves a solid, with no barrier, as a bare adatom. On a flat face a lone one usually lies well above the solid, so the last ligand may leave more easily at a real step or island. A metal atom can also do so with one of the face's O, as at a kink, and in a further run with one halogen. Either can give etching, which may or may not be real. Where DFT's layers of a compound film's own elements, or of Al or Zn, gather into islands, atoms also pass straight between those and the solids, which can speed etching as well as growth, though a step's values are a lone adatom's. Other atoms first have to leave theirs.", "simulation": "Our own mean-field rate equations, with 15 sites a nm² and nothing fitted to measurements, ran from the clean face for up to 100 cycles. Residues can go on building up for thousands, so even a growth that isn't marked as still changing may later fall, or stop. By-products never return, one with a metal, Si or B but no C or H leaves no faster than its vapour pressure in that functional allows (where it isn't also a reactant, and the calculated solids and 100 Pa of O2 can make it up; RPBE's is often many powers of ten above the others', and can give false etching), and the face keeps its structure. In a cycle, residues stay on top and block the face, and a solid that their chemical potentials favour is only noted. The precursor was also run by itself, on the steps that all its cycles on this face share, and once more with its metal's carbides, nitrides, oxides and phosphides free to grow and one atomic layer of the film within reach. Any carbon of its own can also become graphite, with no barrier, in a third such run, and in no other. In those three its own O, and its N except on a nitride, are crowded as its other fragments are. No other solid has a surface of its own, so the model can miss the growth of an oxide that ends a real window. The cycles ended sooner only where they repeated exactly, or were very slow to integrate. Any others are marked as still changing if their deposit varied by over 5% plus 0.005 atoms a nm² in the last 30, unless they swing. A swing's mean can depend on the time steps. The metal and each calculated compound of the film's two elements can grow, with no barrier to nucleation or to mixing, though a bare metal atom reaches a compound only through its pure solid, and one atomic layer of the earlier film can react in each cycle, or in the whole of a reactant's run by itself. Many windows rest on that depth. Si or B that nothing takes up stays adsorbed, so its dose limits itself by assumption. Bare foreign adatoms that are under 1e-20 a site name no solid, unless the face also holds islands of them, or bare carbon chains.", "crowding": "A fragment's binding weakens as in DFT's layers of it, or of one with the same two or more atoms other than H, and steeply beyond the densest, which a small cell can make too sharp for a large ligand. Any other, and NH3, is raised by the layer's spreading pressure times its van der Waals footprint, and if it's volatile by at most its binding. Any attraction in DFT's layers is left out, unless single atoms gather into islands. A gas with a calculated vapour pressure counts as volatile above 1e-4 Pa, a sharp switch that can itself start or stop the growth. Only this cycle's own layers lend their curves, so another cycle on this face may crowd the same fragment differently. A molecule that may lie on top of the layer takes almost no room, so one that evaporates slowly can pile up past a layer. A metal complex's saddle is raised as its reactants are, and any other by the mean of its two sides. There are no hydrogen bonds between unlike species, so NH3 and H2O are hindered too much. In 5678 of our rev-vdW-DF2 calculations of a fragment or a saddle in a layer of another, made after this rule was chosen, the mean rise was 0.52 eV, and 0.80 eV by this rule, whose mean error was 0.50 eV (77% of the rises' mean size). 40% of those layers were of O, CO, Cl or F, and 75% on pure metals. A full layer can jam, since a step's products need their whole size in it, which can give a false lack of growth. Growth can be very sensitive to those sizes: making one residue 7% smaller cut one cycle's a hundredfold, and giving fragments that differ only in H their own sizes, in place of one, moved some onsets by over 200 K, in several functionals alike. The model also assumes that H crowds only H, that bare metal atoms crowd only each other, that a co-reactant's own O, N, halogen, Si, B, Al or Zn species crowd only each other (but for O beside a halide or oxide precursor), and that all the rest crowd each other. In DFT's layers those groups do crowd each other. The assumption stands in for a real layer's defects and for reactions on top of it, so the groups' amounts can add up to more than a real face holds. One further run has a single group. Where a layer was calculated in two cells, and its lone fragment binds more strongly in the wider one than in the narrower, that gain is left out, as is any smaller repulsion."}, "checks_against_measurements": ["This model missed our pass mark against published processes (70% of each outcome right, and temperatures within 50 K, better than guessing their median and 75% in order). So did an earlier version, whose cases guided its changes. It ran at its own doses, on flat faces, and is fitted to no case, but wasn't built blind to any. Growth counted, self-limited or not, at any temperature that the paper tried, unless one foreign solid stayed favoured. The figures are rev-vdW-DF2's. Its new cases are too few for a pass. Of 6 processes that grew the metal, it grew it in 3, but all of those are just old cases with one more dose. In 6 that grew an oxide or a nitride, it grew no metal, but nothing else either. For 7 precursors, its temperatures of decomposition were a mean 219 K from the published ones (42% of the absolute temperature; +162 K with its sign), or 120 K (23%; +40 K) if their carbon can become graphite, against 85 K for guessing their median. Many of the published ones are only upper bounds, and one is disputed. On the old cases, which are no test of the changes, it grew the metal in 19 of the 24 that did (RPBE in 4, and rev-vdW-DF2 in 2 if every adsorbate crowds every other), and wrongly in 3 of the 11 that didn't. It was off by 78 K (16%; +58 K) in 18 lowest reported temperatures of growth, against 47 K for guessing, and by 267 K (50%; +255 K) in 8 of decomposition, or 126 K (24%; +37 K) with graphite, against 86 K. Temperatures outside 50 to 650 °C count as those ends, and without graphite 9 of the 15 precursors didn't decompose below 650 °C. Most of the processes that grew the metal burn the ligands of Ru, Rh or Ir, and none confirms the model's growth from a chloride, or of a silicide or an aluminide.", "The model also missed our pass mark on published processes for Co, Cu, Ni, Pt, W and four nitrides, with no silicide or aluminide among them. They were listed beforehand, but the model was then changed after runs on closely related cycles, and a few weren't calculated. In rev-vdW-DF2 it grew the metal in 13 of 15 that did (7 if every adsorbate crowds every other, and 4 in RPBE), though two of those were only a Cu precursor's own decomposition. The count stayed at 13 until more of nitrogen's steps were added, which made it 14, but that came after these results had been seen, so the gain is no test. It grew the metal in just 2 of 12 more that had been set aside as poorer tests. It grew a conducting nitride in 2 of 10 that did, and only from 450 °C. Of 28 that gave an oxide, another nitride or nothing, it wrongly grew the conductor in 11 (4 with that crowding), and nothing in 14. With O₂ or O₃ as the only co-reactant, all 12 processes of Co, Cu, Ni and W really gave oxides, but it gave the metal in 7. It was off by a mean 122 K (23% of the absolute temperature; +89 K with its sign) in 11 lowest reported temperatures of growth, most of all on the nitrides, against 79 K for guessing their median. In 11 temperatures of decomposition, many only bounds and none on Cu or Ni, it was off by 264 K (51%; +264 K), or 135 K (26%; +84 K) with graphite, against 66 K. Those figures count as 650 °C the 2 that didn't grow below that, and the 7 that didn't decompose (1 with graphite).", "Against the tabulated enthalpies of 26 whole reactions of 12 precursors (halides, carbonyls and RuO₄), for each molecule of precursor, the mean absolute error was 1.57 eV (47% of the mean size) in rev-vdW-DF2, 1.59 (47%) in r²SCAN+rVV10, 1.94 (57%) in optB88-vdW and 1.76 (52%) in RPBE. Every one was too far uphill in every method, so the methods' spread doesn't show this error. VASP repeated three of them in all but RPBE, and was a further 0.05 to 0.36 eV uphill (2% to 13% of the error). In rev-vdW-DF2, 93 differences between them of over 0.3 eV (5.1 on average) were 15% off, and 95% had the right sign. So rev-vdW-DF2 missed our pass mark (0.5 eV and 15%). For 3 that burn two precursors' ligands, the mean absolute error was 5.53 eV (8.9% of the mean size) in rev-vdW-DF2, 4.46 (7.1%) in r²SCAN+rVV10, 5.67 (9.1%) in optB88-vdW and 4.88 (7.8%) in RPBE. So rev-vdW-DF2 missed our pass mark (the same).", "Against 15 barriers of small molecules on Ru, Rh, Ir and NiAl, derived from measurements (three are those of functionals that match molecular beams, one of them RPBE), the mean absolute error was 0.41 eV (46% of the mean size) in rev-vdW-DF2, 0.50 (55%) in r²SCAN+rVV10, 0.35 (39%) in optB88-vdW and 0.16 (18%) in RPBE. On average rev-vdW-DF2 put the 7 from the gas 0.56 eV (77%) too low, the 5 splittings on the surface 0.29 eV (31%) too low and the 3 recombinations 0.28 eV (22%) too high. In rev-vdW-DF2, 29 differences between them of over 0.2 eV (0.87 on average) were 58% off, and 86% had the right sign. So rev-vdW-DF2 missed our pass mark (0.2 eV and 25%, with differences under 50% off and 85% right in sign). RPBE met it. Trends between faces are barely tested. No measured case had a halogen, a precursor or a large ligand, or was on Mo or a silicide.", "Against 9 binding energies of H, O and small molecules on Ru, Rh and Ir, derived from measurements, the mean absolute error was 0.33 eV (29% of the mean size) in rev-vdW-DF2, 0.49 (43%) in r²SCAN+rVV10, 0.33 (29%) in optB88-vdW and 0.29 (25%) in RPBE. In rev-vdW-DF2, all of them were too strong. RPBE's error is mostly that of NH₃ and two alkanes, which it binds too weakly or not at all. In rev-vdW-DF2, 7 differences between them of over 0.2 eV (0.61 on average) were 25% off, and 100% had the right sign. So rev-vdW-DF2 missed our pass mark (0.2 eV and 25%, with differences under 50% off and 85% right in sign). Trends between faces are barely tested. No measured case had a halogen, a precursor or a large ligand, or was on Mo or a compound."], "this_network": {"fragments": 67, "steps": {"with a saddle": 97, "with no saddle on their lowest proposed path": 2, "dropped, since a fragment of theirs falls apart by itself": 1}, "layers": 16}, "how_steps_are_given": "Each functional's list is the reaction energy and the barrier (electronic, in eV), and log10 of the rate constant per second at 200, 300 and 400 °C. All are for the bare face, and count from reactants that lie apart, so crowding changes them. A rate is the constant times each reactant's coverage, and a landing's is for one site at its dose's pressure. The bonds and the prefactor are rev-vdW-DF2's, and the prefactor goes with the electronic barrier at 300 °C. The lists of fastest steps rank only scissions, chosen transfers and desorption, and not additions or most other reverse steps, which may be faster.", "cycle": {"simulation": "rev-vdW-DF2's at 400 °C", "outcome": "no growth of CoSi2, with solid C favoured", "route": "A closed route for one unit of film, which doesn't run at any useful rate. It's pieced together from the commonest steps in any of that simulation's cycles, with a preference for taking up a co-reactant and for ordinary by-products.", "net": {"reaction": "Co(Me-amd)2(g) + Si2H6(g) → CoSi2(s) + 2 CH3CHNCH3(g) + 2 HCN(g) + 4 H2(g)", "electronic energy, and free energy at 200, 300 and 400 °C with each gas at 1 bar, in eV": {"rev-vdW-DF2": [0.79, -3.38, -4.13, -4.87], "r²SCAN+rVV10": [1.4, -2.77, -3.52, -4.26], "optB88-vdW": [1.05, -3.12, -3.87, -4.61], "RPBE": [0.39, -3.78, -4.52, -5.27]}, "agreement": "The functionals agree on the sign at 300 °C, where they differ by up to 1.00 eV, or 25% of its mean size.", "by_other_methods": {"about": "Enthalpy at 298 K, partly from measurement. The gases and the solid's free atoms are in each method, in Gaussians, with rev-vdW-DF2's vibrations. The atoms condense by their elements' measured enthalpies of sublimation (CRC Handbook, 2000), and a compound forms from its elements in rev-vdW-DF2. It has no spin–orbit coupling, whose lowering of a heavy atom would put deposition further downhill. No rate or simulation uses it. Against the tabulated enthalpies of 12 reductions of gaseous halides and oxides by H₂, the mean absolute error was 0.46 eV (20% of the mean size) in ωB97M-V, 0.55 (23%) in ωB97M(2) and 0.35 (15%) in CCSD(T). So ωB97M-V missed our pass mark (0.5 eV and 15%). On the 26 reactions by which the slabs' methods were checked, the mean absolute error was 0.72 eV (21% of the mean size) in ωB97M-V, 0.85 (25%) in ωB97M(2) and 0.32 (9.4%) in CCSD(T). On the 3 that burn ligands, the mean absolute error was 1.68 eV (2.7% of the mean size) in ωB97M-V, 1.68 (2.7%) in ωB97M(2) and 0.32 (2.1%) in CCSD(T) (on the 1 that gave a value). No scored case had Rh or Ir. The double hybrid ωB97M(2) can break down on Ni and Co complexes: it gives 4.0 eV for Ni(CO)4 → Ni + 4 CO, over twice CCSD(T)'s 1.9. No scored case had Co.", "enthalpy_at_25_°C_eV": {"ωB97M-V": 0.14, "ωB97M(2)": 0.11}}}, "doses": [{"dose": "Co(Me-amd)2", "sum": "Co(Me-amd)2(g) + 2 Si* → CoSi2(s) + 2 CH3CHNCH3(g) + 2 HCN(g) + H2(g)", "steps": [{"step": "Co(Me-amd)2(g) → Co(Me-amd)2*", "rev-vdW-DF2": [-3.51, 0.0, 3.7, 3.7, 3.7], "r²SCAN+rVV10": [-3.77, 0.0, 3.7, 3.7, 3.7], "optB88-vdW": [-3.5, 0.0, 3.7, 3.7, 3.7], "RPBE": [-0.51, 0.0, -3.4, -4.2, -4.7]}, {"step": "Co(Me-amd)2* → Co(Me-amd)* + Me-amd*", "note": "Its top is the highest of several saddles.", "rev-vdW-DF2": [-2.48, 0.5, 7.1, 8.0, 8.7], "r²SCAN+rVV10": [-2.49, 0.63, 5.7, 6.9, 7.7], "optB88-vdW": [-2.38, 0.57, 6.4, 7.4, 8.2], "RPBE": [-3.14, 0.63, 5.7, 6.8, 7.7], "bonds_at_the_saddle": "Co–N 1.96 Å", "log10_prefactor": 12.4}, {"step": "Co(Me-amd)* → Co* + Me-amd*", "rev-vdW-DF2": [-0.48, 0.48, 7.7, 8.6, 9.2], "r²SCAN+rVV10": [-0.48, 0.48, 7.8, 8.6, 9.2], "optB88-vdW": [-0.5, 0.49, 7.7, 8.6, 9.2], "RPBE": [-0.55, 0.59, 6.6, 7.7, 8.4], "bonds_at_the_saddle": "Co–N 2.36 Å", "log10_prefactor": 12.8}, {"step": "Me-amd* → CH3CNCH3* + CH3N*", "times": "2", "rev-vdW-DF2": [-0.64, 0.71, 5.5, 6.7, 7.5], "r²SCAN+rVV10": [-0.71, 0.72, 5.4, 6.6, 7.4], "optB88-vdW": [-0.73, 0.75, 5.1, 6.4, 7.3], "RPBE": [-0.65, 1.02, 2.2, 4.0, 5.2], "bonds_at_the_saddle": "C–N 1.80 Å", "log10_prefactor": 12.9}, {"step": "CH3N* → CH2N* + H*", "times": "2", "rev-vdW-DF2": [0.74, 1.23, 0.5, 2.5, 3.9], "r²SCAN+rVV10": [0.7, 1.28, -0.1, 2.0, 3.5], "optB88-vdW": [0.77, 1.26, 0.1, 2.2, 3.6], "RPBE": [0.79, 1.41, -1.4, 0.9, 2.5], "bonds_at_the_saddle": "C–H 1.68 Å", "log10_prefactor": 13.3}, {"step": "CH2N* → HCN* + H*", "times": "2", "rev-vdW-DF2": [0.41, 1.13, 2.2, 4.1, 5.4], "r²SCAN+rVV10": [0.16, 1.13, 2.2, 4.1, 5.4], "optB88-vdW": [0.5, 1.18, 1.7, 3.6, 5.0], "RPBE": [0.56, 1.18, 1.7, 3.7, 5.0], "bonds_at_the_saddle": "C–H 1.62 Å", "log10_prefactor": 14.1}, {"step": "CH3CNCH3* + H* → CH3CHNCH3*", "times": "2", "rev-vdW-DF2": [0.12, 0.47, 8.0, 8.8, 9.4], "r²SCAN+rVV10": [0.23, 0.6, 6.6, 7.7, 8.4], "optB88-vdW": [0.08, 0.46, 8.1, 8.9, 9.5], "RPBE": [0.12, 0.45, 8.2, 9.0, 9.5], "bonds_at_the_saddle": "C–H 1.50 Å", "log10_prefactor": 13.0}, {"step": "CH3CHNCH3* → CH3CHNCH3(g)", "times": "2", "rev-vdW-DF2": [1.66, 1.66, 1.1, 4.0, 6.0], "r²SCAN+rVV10": [1.87, 1.87, -1.1, 2.2, 4.4], "optB88-vdW": [1.74, 1.74, 0.2, 3.3, 5.4], "RPBE": [0.61, 0.61, 12.3, 13.1, 13.1], "log10_prefactor": 18.6}, {"step": "HCN* → HCN(g)", "times": "2", "rev-vdW-DF2": [1.46, 1.46, 2.2, 4.8, 6.6], "r²SCAN+rVV10": [1.75, 1.75, -0.9, 2.2, 4.4], "optB88-vdW": [1.39, 1.39, 3.0, 5.4, 7.1], "RPBE": [0.78, 0.78, 9.4, 10.7, 11.7], "log10_prefactor": 17.6}, {"step": "2 H* → H2*", "rev-vdW-DF2": [0.13, 0.34, 10.7, 11.4, 11.8], "r²SCAN+rVV10": [0.29, 0.49, 9.2, 10.1, 10.7], "optB88-vdW": [0.09, 0.34, 10.7, 11.4, 11.8], "RPBE": [0.07, 0.31, 11.1, 11.7, 12.1], "bonds_at_the_saddle": "H–H 1.38 Å", "log10_prefactor": 14.4}, {"step": "H2* → H2(g)", "rev-vdW-DF2": [0.39, 0.39, 11.3, 11.8, 12.2], "r²SCAN+rVV10": [0.52, 0.52, 9.9, 10.7, 11.2], "optB88-vdW": [0.36, 0.36, 11.6, 12.1, 12.4], "RPBE": [0.22, 0.22, 13.0, 13.1, 13.1], "log10_prefactor": 15.3}, {"step": "Co* → Co(s)", "reaction_energy_eV": {"rev-vdW-DF2": 1.18, "r²SCAN+rVV10": 1.08, "optB88-vdW": 1.07, "RPBE": 1.26}}, {"step": "1/2 Co(s) + Si* → 1/2 CoSi2(s)", "times": "2", "reaction_energy_eV": {"rev-vdW-DF2": -0.68, "r²SCAN+rVV10": -0.55, "optB88-vdW": -0.61, "RPBE": -0.56}}]}, {"dose": "Si2H6", "sum": "Si2H6(g) → 3 H2(g) + 2 Si*", "steps": [{"step": "Si2H6(g) → 2 SiH2* + 2 H*", "note": "No minimum was found for Si2H6*, whose pieces stand for it.", "rev-vdW-DF2": [-2.1, 0.0, 5.0, 5.0, 4.9], "r²SCAN+rVV10": [-2.85, 0.0, 5.0, 5.0, 4.9], "optB88-vdW": [-1.72, 0.0, 5.0, 5.0, 4.9], "RPBE": [-1.16, 0.0, 5.0, 5.0, 4.9]}, {"step": "SiH2* → SiH* + H*", "times": "2", "rev-vdW-DF2": [-0.36, 0.02, 12.9, 12.9, 12.9], "r²SCAN+rVV10": [-0.53, 0.0, 13.0, 13.1, 13.1], "optB88-vdW": [-0.28, 0.09, 12.2, 12.3, 12.4], "RPBE": [-0.4, 0.0, 13.0, 13.1, 13.1], "bonds_at_the_saddle": "Si–H 2.02 Å", "log10_prefactor": 13.1}, {"step": "SiH* → Si* + H*", "times": "2", "rev-vdW-DF2": [0.36, 0.63, 7.0, 8.1, 8.9], "r²SCAN+rVV10": [0.41, 0.77, 5.5, 6.9, 7.9], "optB88-vdW": [0.27, 0.56, 7.8, 8.8, 9.5], "RPBE": [0.41, 0.68, 6.4, 7.7, 8.5], "bonds_at_the_saddle": "Si–H 2.20 Å", "log10_prefactor": 13.7}, {"step": "2 H* → H2*", "times": "3", "values": "as above"}, {"step": "H2* → H2(g)", "times": "3", "values": "as above"}]}]}, "competing_reactions": {"fastest_steps_of_each_reactant_and_ligand": {"Co(Me-amd)2*": [{"step": "Co(Me-amd)2* → Co(Me-amd)* + Me-amd*", "values": "as above"}, {"step": "Co(Me-amd)2* → Co(CH3NC(CH3)NCH2)(Me-amd)* + H*", "rev-vdW-DF2": [-0.41, 0.98, 3.7, 5.3, 6.5], "r²SCAN+rVV10": [-0.5, 0.92, 4.4, 5.9, 7.0], "optB88-vdW": [-0.39, 1.15, 1.9, 3.9, 5.3], "RPBE": [-0.8, 1.04, 3.1, 4.8, 6.1], "bonds_at_the_saddle": "C–H 1.47 Å", "log10_prefactor": 14.0}, {"step": "Co(Me-amd)2* + H* → Co(Me-amd)* + HMe-amd*", "note": "Its top is the highest of several saddles.", "rev-vdW-DF2": [-2.24, 1.08, 2.1, 4.1, 5.5], "r²SCAN+rVV10": [-2.14, 1.28, 0.0, 2.3, 4.0], "optB88-vdW": [-2.19, 1.12, 1.7, 3.7, 5.2], "RPBE": [-2.82, 1.01, 2.8, 4.7, 6.0], "bonds_at_the_saddle": "Co–N 1.92 Å, N–H 1.41 Å", "log10_prefactor": 13.6}, {"step": "Co(Me-amd)2* → Co(Me-amd)2(g)", "rev-vdW-DF2": [3.51, 3.51, -11.8, -5.4, -1.0], "r²SCAN+rVV10": [3.77, 3.77, -14.6, -7.7, -2.9], "optB88-vdW": [3.5, 3.5, -11.7, -5.3, -0.9], "RPBE": [0.51, 0.51, 13.0, 13.1, 13.1], "log10_prefactor": 25.5}], "Me-amd*": [{"step": "Me-amd* → CH3CNCH3* + CH3N*", "values": "as above"}, {"step": "Me-amd* → CH3NC(CH3)NCH2* + H*", "rev-vdW-DF2": [-0.16, 0.96, 3.7, 5.2, 6.3], "r²SCAN+rVV10": [-0.31, 0.91, 4.3, 5.7, 6.7], "optB88-vdW": [-0.14, 1.04, 2.9, 4.6, 5.7], "RPBE": [-0.05, 1.08, 2.5, 4.2, 5.4], "bonds_at_the_saddle": "C–H 1.56 Å", "log10_prefactor": 13.7}]}, "the_precursor_alone": {"about": "One dose and purge of the precursor on the clean face at 400 °C, in rev-vdW-DF2's simulation.", "gases_given_off_less_taken_up_per_nm2": {"H2(g)": 21, "HCN(g)": 10, "C2H2(g)": 4.0, "Co(Me-amd)2(g)": -3.6, "CH3CHNCH3(g)": 0.11}, "left_on_each_nm2": {"Si*": 5.1, "CHCN*": 4.1, "Co*": 4.0, "C2*": 1.1, "N*": 0.065}, "one_of_its_routes": "Co(Me-amd)2(g) → Co* + C2H2(g) + 2 CHCN* + 2 HCN(g) + 6 H2(g)", "steps": [{"step": "Co(Me-amd)2(g) → Co(Me-amd)2*", "values": "as above"}, {"step": "Co(Me-amd)2* → Co(Me-amd)* + Me-amd*", "values": "as above"}, {"step": "Co(Me-amd)* → Co(CH3NC(CH3)NCH2)* + H*", "rev-vdW-DF2": [0.05, 0.8, 5.6, 6.9, 7.8], "r²SCAN+rVV10": [-0.08, 0.77, 6.0, 7.2, 8.0], "optB88-vdW": [0.08, 0.88, 4.8, 6.2, 7.2], "RPBE": [0.21, 0.88, 4.9, 6.3, 7.2], "bonds_at_the_saddle": "C–H 1.61 Å", "log10_prefactor": 14.0}, {"step": "Co(CH3NC(CH3)NCH2)* → Co* + CH3NC(CH3)NCH2*", "rev-vdW-DF2": [-0.69, 0.28, 10.5, 11.0, 11.3], "r²SCAN+rVV10": [-0.72, 0.27, 10.6, 11.0, 11.4], "optB88-vdW": [-0.71, 0.34, 9.9, 10.5, 10.9], "RPBE": [-0.81, 0.23, 11.0, 11.4, 11.7], "bonds_at_the_saddle": "Co–C 2.19 Å", "log10_prefactor": 13.4}, {"step": "CH3NC(CH3)NCH2* → CH3NC(CH3)NCH* + H*", "rev-vdW-DF2": [0.51, 0.9, 5.1, 6.5, 7.5], "r²SCAN+rVV10": [0.47, 0.87, 5.4, 6.8, 7.7], "optB88-vdW": [0.52, 0.99, 4.2, 5.7, 6.9], "RPBE": [0.68, 1.03, 3.7, 5.4, 6.6], "bonds_at_the_saddle": "C–H 1.69 Å", "log10_prefactor": 14.4}, {"step": "Me-amd* → CH3CNCH3* + CH3N*", "values": "as above"}, {"step": "CH3NC(CH3)NCH* → CH3CNCH* + CH3N*", "rev-vdW-DF2": [-0.24, 0.86, 4.4, 5.9, 6.9], "r²SCAN+rVV10": [-0.44, 0.81, 4.9, 6.3, 7.3], "optB88-vdW": [-0.2, 0.95, 3.5, 5.1, 6.3], "RPBE": [-0.31, 1.11, 1.7, 3.7, 5.0], "bonds_at_the_saddle": "C–N 2.01 Å", "log10_prefactor": 13.5}, {"step": "CH3CNCH3* → CH3CNCH2* + H*", "rev-vdW-DF2": [0.4, 1.13, 1.8, 3.7, 5.0], "r²SCAN+rVV10": [0.26, 1.1, 2.1, 3.9, 5.2], "optB88-vdW": [0.48, 1.23, 0.7, 2.8, 4.2], "RPBE": [0.57, 1.31, -0.2, 2.0, 3.6], "bonds_at_the_saddle": "C–H 1.58 Å", "log10_prefactor": 13.6}, {"step": "CH3CNCH2* → CH3CNCH* + H*", "rev-vdW-DF2": [0.36, 0.89, 5.0, 6.4, 7.5], "r²SCAN+rVV10": [0.16, 0.89, 5.0, 6.5, 7.5], "optB88-vdW": [0.43, 1.0, 3.9, 5.5, 6.6], "RPBE": [0.4, 1.08, 3.0, 4.8, 6.1], "bonds_at_the_saddle": "C–H 1.71 Å", "log10_prefactor": 14.3}, {"step": "CH3CNCH* → CH2CNCH* + H*", "times": "2", "rev-vdW-DF2": [0.28, 0.63, 7.3, 8.2, 8.9], "r²SCAN+rVV10": [0.24, 0.66, 7.0, 8.0, 8.7], "optB88-vdW": [0.33, 0.74, 6.1, 7.3, 8.1], "RPBE": [0.56, 0.92, 4.2, 5.7, 6.7], "bonds_at_the_saddle": "C–H 1.58 Å", "log10_prefactor": 13.8}, {"step": "CH2CNCH* → CH2CN* + CH*", "times": "2", "rev-vdW-DF2": [-0.04, 1.17, 1.3, 3.4, 4.9], "r²SCAN+rVV10": [-0.05, 1.26, 0.4, 2.6, 4.2], "optB88-vdW": [-0.16, 1.05, 2.5, 4.4, 5.8], "RPBE": [-0.16, 1.05, 2.5, 4.4, 5.8], "bonds_at_the_saddle": "C–N 2.25 Å", "log10_prefactor": 13.7}, {"step": "CH2CN* → CHCN* + H*", "times": "2", "rev-vdW-DF2": [0.22, 0.67, 7.5, 8.5, 9.2], "r²SCAN+rVV10": [-0.17, 0.48, 9.5, 10.2, 10.7], "optB88-vdW": [0.36, 0.86, 5.5, 6.8, 7.8], "RPBE": [0.29, 0.81, 6.0, 7.3, 8.2], "bonds_at_the_saddle": "C–H 1.75 Å", "log10_prefactor": 14.4}, {"step": "CH3N* → CH2N* + H*", "times": "2", "values": "as above"}, {"step": "CH2N* → HCN* + H*", "times": "2", "values": "as above"}, {"step": "HCN* → HCN(g)", "times": "2", "values": "as above"}, {"step": "2 CH* → C2H2*", "rev-vdW-DF2": [-0.26, 1.56, -3.1, -0.2, 1.8], "r²SCAN+rVV10": [-0.06, 1.95, -7.2, -3.6, -1.1], "optB88-vdW": [-0.27, 1.45, -2.0, 0.7, 2.6], "RPBE": [-0.19, 1.65, -4.1, -1.0, 1.1], "bonds_at_the_saddle": "C–C 2.54 Å", "log10_prefactor": 13.5}, {"step": "C2H2* → C2H2(g)", "rev-vdW-DF2": [2.65, 2.65, -10.1, -5.3, -2.0], "r²SCAN+rVV10": [3.03, 3.03, -14.1, -8.6, -4.8], "optB88-vdW": [2.56, 2.56, -9.1, -4.5, -1.3], "RPBE": [2.01, 2.01, -3.2, 0.3, 2.8], "log10_prefactor": 18.0}, {"step": "2 H* → H2*", "times": "6", "values": "as above"}, {"step": "H2* → H2(g)", "times": "6", "values": "as above"}]}, "by_thermodynamics": {"about": "Each reactant's most favourable overall reaction by itself or with the film, whatever its rate, among the calculated solids and this network's gases, by rev-vdW-DF2's free energy at 300 °C.", "Co(Me-amd)2": {"reaction": "12 CoSi2(s) + Co(Me-amd)2(g) → Si3N4(s) + 13 CoSi(s) + 8 SiC(s) + 9 H2(g)", "electronic energy, and free energy at 200, 300 and 400 °C with each gas at 1 bar, in eV": {"rev-vdW-DF2": [-10.96, -15.92, -16.57, -17.21], "r²SCAN+rVV10": [-11.09, -16.06, -16.7, -17.34], "optB88-vdW": [-11.5, -16.46, -17.11, -17.75], "RPBE": [-7.06, -12.03, -12.67, -13.31]}, "agreement": "The functionals agree on the sign at 300 °C, where they differ by up to 4.44 eV, or 28% of its mean size."}, "Si2H6": {"reaction": "Si2H6(g) → 2 Si(s) + 3 H2(g)", "electronic energy, and free energy at 200, 300 and 400 °C with each gas at 1 bar, in eV": {"rev-vdW-DF2": [-0.58, -1.56, -1.74, -1.92], "r²SCAN+rVV10": [-0.48, -1.46, -1.64, -1.82], "optB88-vdW": [-0.52, -1.49, -1.67, -1.86], "RPBE": [-0.12, -1.1, -1.28, -1.46]}, "agreement": "The functionals agree on the sign at 300 °C, where they differ by up to 0.46 eV, or 29% of its mean size."}}, "decomposition_in_the_gas": {"method": "Single points in Gaussian bases in our DFT code, on PBE0-D3(BJ) structures, for the single steps that a search with the learned potential OrbMol-v2 found likeliest. Saddles have transition-state theory's rates, and bonds that break without one a ceiling, from rejoining at every collision. The rates are for 10 Pa of the vapour in 100 Pa of N2, and are forward ones alone, so less is lost where the products rejoin. Surfaces, chains and routes of several steps aren't counted, and can be far faster. Against 5 measured rates of silanes' and aluminium alkyls' eliminations at high pressure, the rates were off by a mean factor of 18.1 in ωB97M-V, 19.8 in PBE0-D3(BJ) and 86.0 in r²SCAN-D4. As free-energy barriers, in ωB97M-V, 8 differences between them of over 0.2 eV (0.68 on average) were 29% off, and 100% had the right sign. So ωB97M-V missed our pass mark (tenfold, with differences under 50% off and 85% right in sign). No transition metal's rate was checked, nor the slowing at low pressure. These rates aren't in the simulation.", "Co(Me-amd)2": {"fastest_at_400_°C": "Co(Me-amd)2 → CoH(Me-amd) + CH3NC(CH3)NCH2", "log10 of a ceiling on the calculated channels' forward rate per second at 200, 300 and 400 °C": {"ωB97M-V": [-8.4, -3.3, 0.2], "PBE0-D3(BJ)": [-9.8, -4.4, -0.7], "r²SCAN-D4": [-8.3, -3.6, -0.1], "ωB97M(2)": [-9.2, -4.0, -0.3]}}, "Si2H6": {"fastest_at_400_°C": "Si2H6 → SiH4 + SiH2", "doubts": ["Some of these results are doubtful; see the notes after them."], "log10 of the calculated channels' forward rate per second at 200, 300 and 400 °C": {"ωB97M-V": [-7.6, -3.8, -1.2], "PBE0-D3(BJ)": [-9.8, -5.4, -2.5], "r²SCAN-D4": [-9.9, -5.5, -2.6], "ωB97M(2)": [-8.0, -4.1, -1.5], "CCSD(T)": [-8.0, -4.1, -1.5]}, "notes_on_the_results": {"doubts": ["This molecule is one of the check's. At 327 °C and high pressure, ωB97M-V's rate for single molecules is 25 times too fast."]}}}}, "simulated_growth": {"about": "Simulated every 25 °C. Growth is the metal's atoms a nm² in the last cycle, and counts from 0.15. It's unlimited, as in chemical vapour deposition, if it's over 30 or if a dose of the precursor by itself still deposits over a quarter as much after 200 to 1,900 s of it, on the shared steps, which lack any traps or routes that this cycle's add. That deposit may then still be changing, by tenfold or more. What one reactant deposits otherwise is named at about that share, and etching is a net loss of the metal. Such rates assume an endless supply of gas. Self-limited growth needn't be saturated, since the cycle may clear the residues that stop a reactant by itself. A window is where growth is self-limited, the metal's share of the deposit is within 9 at.% of the film's, the precursor doesn't go on depositing with its residues, and no foreign solid is named. One is named only if it's favoured at the end of every dose (in unlimited growth, of the precursor's), among the elements and the incomplete set of compounds, nearly all binary, that were calculated. The face also has to hold over one atom a nm² of each of its foreign elements, even if only in whole ligands, so a solid may be favoured within a window too. Of several, the one that gains most for each of its atoms is named, though another may be more stable. All four functionals put every checked deposition from a halide, a carbonyl or RuO4 too far uphill, by about half of its enthalpy's mean size, so a lack of growth, or etching, may be false even where they agree.", "doubt": "The precursor's carbon has no sink in the model's main runs, so any that stays shuts the face, and limits the growth by assumption. A lack of deposition by the precursor alone, or a window's upper end, is therefore no sign that it's stable. In the other limit, if its carbon can also become graphite with no barrier, which may be too easy, the precursor alone first goes on depositing at 350 °C in rev-vdW-DF2. Only bare C atoms and chains become graphite, so any other fragments can jam the face, and delay that by over 100 K. Each functional takes free Co(Me-amd)2 at its own lowest spin, with 1 unpaired electron in rev-vdW-DF2, but 3 in r²SCAN+rVV10. On the face they all began from rev-vdW-DF2's spin, so one that favours another may bind it too weakly, by up to several tenths of an eV.", "rev-vdW-DF2": {"outcomes": {"50 to 650 °C": "no growth of CoSi2, with solid C favoured"}, "°C": [100, 150, 200, 250, 300, 350, 400], "Co in a cycle": [0.019, 0, 0, 0, 0, 0.015, 0], "Si in a cycle": [0.037, 0.0051, 0, 0, 0.0089, 0.029, 0], "Co from the precursor alone, with no sink for its carbon": [0, 0, 0, 0, 0, 0.021, 0], "Co from the precursor alone, if its residues can form solids, and its carbon graphite, with no barrier": [0, 0, 0, 0, 0, 2.0, 3.4], "still_changing_in_the_last_cycle": "125, 175, 300 and 350 °C", "earlier_cycles_that_did_grow_where_the_last_doesn't,_if_ten_or_more": {"125 °C": 13}, "C left in broken ligands by its first dose": [22, 21, 23, 23, 23, 22, 10], "at_400_°C_where_the_cycles_give_no_growth": {"left_on_each_nm2": {"Si*": 15, "C2*": 6.4}, "most_limiting_step": "The face is still slowly filling with C, of which the doses remove less than they bring."}}, "r²SCAN+rVV10": {"outcomes": {"50 to 125 °C": "no growth of CoSi2, with solid Si3N4 favoured", "150 to 525 °C": "no growth of CoSi2, with solid C favoured", "550 °C": "no growth of CoSi2, with solid SiC favoured", "575 °C": "no growth of CoSi2, with solid C favoured", "600 to 650 °C": "no growth of CoSi2, with solid SiC favoured"}, "°C": [100, 150, 200, 250, 300, 350, 400], "Co in a cycle": [0, 0, 0, 0, 0, 0, 0.0063], "Si in a cycle": [0, 0, 0, 0, 0, 0, 0.013], "Co from the precursor alone, with no sink for its carbon": [0, 0.0098, 0, 0, 0, 0, 0], "Co from the precursor alone, if its residues can form solids, and its carbon graphite, with no barrier": [0, 0.0098, 0, 0, 0, 0, 0.0099], "still_changing_in_the_last_cycle": "75 and 400 °C", "C left in broken ligands by its first dose": [26, 24, 21, 24, 22, 20, 17], "at_400_°C_where_the_cycles_give_no_growth": {"left_on_each_nm2": {"Si*": 15, "C2*": 4.7, "CHCN*": 0.99, "N*": 0.072}, "most_limiting_step": "None was confirmed. Making CN* + H* → HCN* ten times faster both ways raises the growth a few cycles later from 0.0057 to 0.015, the most of 24 tried that pile up no residue, but that gain fades. Over the last 20 of 200 more cycles the mean growth is 0.0003 with that haste, and 0.00056 without. No other step was followed so long."}}, "optB88-vdW": {"outcomes": {"50 to 650 °C": "no growth of CoSi2, with solid C favoured"}, "°C": [100, 150, 200, 250, 300, 350, 400], "Co in a cycle": [0.0062, 0.0062, 0, 0, 0.018, 0, 0], "Si in a cycle": [0.012, 0.013, 0, 0, 0.036, 0, 0], "Co from the precursor alone, with no sink for its carbon": [0.0058, 0.022, 0, 0, 0, 0.015, 0], "Co from the precursor alone, if its residues can form solids, and its carbon graphite, with no barrier": [0.0058, 0.022, 0, 0, 0.0051, 3.0, 5.6], "still_changing_in_the_last_cycle": "125 to 150 and 325 °C", "C left in broken ligands by its first dose": [23, 22, 20, 22, 23, 18, 6.2], "at_400_°C_where_the_cycles_give_no_growth": {"left_on_each_nm2": {"Si*": 15, "C2*": 6.5}, "most_limiting_step": "The face is still slowly filling with C, of which the doses remove less than they bring."}}, "RPBE": {"outcomes": {"50 to 650 °C": "no growth of CoSi2"}, "°C": [100, 150, 200, 250, 300, 350, 400], "Co in a cycle": [0, 0, 0, 0, 0, 0, 0], "Si in a cycle": [0.0083, 0, 0, 0, 0, 0, 0], "Co from the precursor alone, with no sink for its carbon": [0, 0, 0, 0, 0, 0, "etches all within reach"], "Co from the precursor alone, if its residues can form solids, and its carbon graphite, with no barrier": [0, 0, 0, 0, 0, 0, 0], "still_changing_in_the_last_cycle": "100 to 125 °C", "C left in broken ligands by its first dose": [0, 0, 0, 0, 0, 0, 0], "at_400_°C_where_the_cycles_give_no_growth": {"left_on_each_nm2": {"Si*": 15}, "most_limiting_step": "None was confirmed. Making Si2H6(g) → 2 SiH2* + 2 H* ten times faster both ways raises the growth a few cycles later from 9.3e-06 to 6.7e-05, the most of 4 tried that pile up no residue, but that gain fades. Over the last 20 of 200 more cycles the mean growth is 8.7e-07 with that haste, and 1.7e-06 without. No other step was followed so long."}}, "rev-vdW-DF2, if every adsorbate crowds every other": {"50 °C": "no growth of CoSi2, with solid Si3N4 favoured", "75 to 150 °C": "no growth of CoSi2, with solid C favoured", "175 °C": "no growth of CoSi2, with solid Si3N4 favoured", "200 to 300 °C": "no growth of CoSi2, with solid C favoured", "325 to 650 °C": "no growth of CoSi2"}}, "one_simulated_cycle": {"about": "Cycle 100 of rev-vdW-DF2's simulation at 400 °C, on each nm². Only the largest amounts are given.", "doses": [{"dose": "Co(Me-amd)2", "gases_given_off_less_taken_up": {}, "left_after_its_purge": {"Si*": 15, "C2*": 6.4}, "change_in_solids": {}}, {"dose": "Si2H6", "gases_given_off_less_taken_up": {}, "left_after_its_purge": {"Si*": 15, "C2*": 6.4}, "change_in_solids": {}}]}, "simulated_window_up_to_400_°C": {"rev-vdW-DF2": "none", "r²SCAN+rVV10": "none", "optB88-vdW": "none", "RPBE": "none", "agreement": "No functional has one.", "rev-vdW-DF2, if every adsorbate crowds every other": "none"}}